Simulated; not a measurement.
{"property": "adsorption energy", "adsorbate": "ClF3", "adsorbate_name": "chlorine trifluoride", "adsorbate_formula": "ClF3", "surface": "Mo(110), with half a layer of O in threefold hollows (2×1)", "series": ["Adsorption of fluorinating gases on Mo(110), with half a layer of O in threefold hollows (2×1), changing the gas", "Adsorption of the compounds MF3 on Mo(110), with half a layer of O in threefold hollows (2×1), changing the central atom M", "Adsorption of ClF3 on metals with adsorbed O, changing the metal, with its usual cover of O", "Adsorption of ClF3 on the metals, nitrides and oxides that meet in selective deposition, changing the surface"], "definition": "The energy of the slab with one adsorbate, less those of the relaxed clean slab and the free adsorbate, so that a negative one means binding. It has no zero-point, thermal or spin–orbit term.", "method": "Plane-wave PAW DFT, with a dipole correction and Gaussian smearing of 0.2 eV, extrapolated to none. r²SCAN+rVV10 relaxed the slabs at a cutoff of 570 eV with a Γ-centred 3×3 mesh. rev-vdW-DF2 and vdW-DF2 each relaxed the lowest structure and its references again, with no search of its own (so a looser form may be lower in it) and with the slab scaled to its own lattice, at 510 eV (570 for vdW-DF2). The free adsorbate is in a box, at Γ with 0.01 eV of smearing. The DFT code's cutoffs are the middle of a smooth edge, and its single points have its search for lower electronic states. The slab's runs have no spin.", "slab": "The slab was cut from the bulk crystal, with 4 atomic layers. The lowest 2 are held at the bulk's places. Its cell has 64 Mo and 8 O, and one adsorbate on one side, which is 0.89 per nm².", "search": "The learned potential PET-MAD with D3 and another learned potential proposed poses from 208 starts and 48 further moves. DFT took a few steps in 17 trials, and went on to relax 9. The search was for the whole molecule, and didn't look for its reactions, whose products may lie much lower. Starts were put in contact, so a barrier may lie between the gas and a structure here.", "known_errors": "This sort of face wasn't checked against measurements. On others r²SCAN+rVV10 mostly bound small adsorbates too strongly, with mean errors of 23% for atoms, radicals and CO on bare metals, 31% for other molecules there and 41% on bare conducting compounds. Against the RPA on its own structures, on Cu, Ru, Mo and TiN, r²SCAN+rVV10 bound molecules more strongly by 0.42 eV on average (44%, in 38 cases), and atoms and radicals by 0.45 eV (12%, in 17). rev-vdW-DF2 did so by 21% and 13%. In 70 random cases, two searches that were at least as thorough as this one differed by over 0.05 eV in five (by up to 1.2 eV, or about 50%), and in a sixth only one of them found a minimum with the molecule whole. So a lower structure is missed in a few per cent or more. In 25 cases, 1.3 to 2 times the area moved the energy by 0.02 eV on average (1%), and 0.19 at most. On ten metallic faces two more held layers moved CO's and O's energies by 0.06 eV on average (2%), and by 0.13 at most.", "notes": ["The pattern of O is borrowed from W(110)."], "outcome": "No start stayed whole when DFT relaxed it, even one that began with no bond to the surface, so there is no value for the whole adsorbate. The rest is for the lowest product of those starts or of the same at other sites, which needn't be the lowest that there is.", "energy_of_that_product_eV": {"r²SCAN+rVV10": -12.3, "rev-vdW-DF2": -11.11, "vdW-DF2": -11.01}, "agreement": "The 3 functionals agree on the sign. They span 1.29 eV, or 10% of r²SCAN+rVV10's value.", "in_r²SCAN+rVV10": {"geometry": {"about": "A bond here is a distance within 0.4 Å of the sum of two covalent radii, or 0.3 Å with H.", "binding": "It is split into Cl (bonded to the surface's Mo) and 3 × F (bonded to the surface's Mo). Within the adsorbate 3 Cl–F bonds opened. Within the slab 2 Mo–O bonds opened and 2 Mo–O bonds formed.", "bonds_to_the_surface": {"adsorbate Cl (which had bonds to 3 F) to surface Mo (which had 1 O among its neighbours)": {"ang": [2.47, 2.69], "bond_index_ICOBI": [0.35, 0.2]}, "adsorbate F (which had bonds to 1 Cl) to surface Mo (which had 1 O among its neighbours)": {"ang": [2.07, 2.13, 2.21, 2.21], "bond_index_ICOBI": [0.31, 0.26, 0.2, 0.19]}, "adsorbate Cl (which had bonds to 3 F) to surface Mo (which had 2 O among its neighbours)": {"ang": [2.52], "bond_index_ICOBI": [0.32]}, "adsorbate F (which had bonds to 1 Cl) to surface Mo (which had 2 O among its neighbours)": {"ang": [2.11, 2.14, 2.23, 2.32], "bond_index_ICOBI": [0.26, 0.26, 0.19, 0.14]}}, "height_of_its_lowest_F_over_the_outermost_O_ang": 0.23, "largest_move_in_the_slab_but_for_H_ang": {"O": 2.63}, "shortest_distance_to_its_periodic_images_ang": 4.85}, "rVV10's_term_within_the_whole_eV": -0.48, "bader_charges_e": {"net_on_the_adsorbate's_atoms": -2.59, "at_its_closest_bonds_before_and_after": {"adsorbate Cl (which had bonds to 3 F)": [1.31, -0.5], "surface Mo (which had 1 O among its neighbours)": [0.37, 0.59], "adsorbate F (which had bonds to 1 Cl)": [-0.47, -0.69], "surface Mo (which had 2 O among its neighbours)": [0.62, 0.65]}}, "dipole_of_the_free_adsorbate_debye": 0.57, "work_function_clean_and_covered_eV": [5.17, 5.56], "d_band_centre_of_the_clean_site_from_the_fermi_level_eV": {"Mo": -0.37}, "other_relaxed_structures": [{"binding": "It is split into Cl (bonded to the surface's Mo) and 3 × F (bonded to the surface's Mo). Within the adsorbate 3 Cl–F bonds opened.", "energy_from_the_same_zero_eV": -12.29}], "structure": {"about": "In Å, from the slab's nearest atom, with z along the outward normal.", "cell_ang": [[10.891, 0.0, 0.0], [-3.63, 10.268, 0.0], [0.0, 0.0, 29.0]], "adsorbate": ["Cl -2.16 3.38 2.00", "F -1.27 0.45 1.57", "F -4.03 0.91 1.35", "F -3.05 6.23 1.37"], "nearest_atoms_of_the_slab": ["Mo 0.00 0.00 0.00", "Mo -2.66 0.05 0.00", "Mo -1.85 5.15 0.00", "Mo -2.81 7.91 -0.05", "Mo -5.46 0.04 -0.10", "Mo -3.57 2.65 0.04", "Mo -4.54 5.14 -0.03", "Mo -0.89 2.73 -0.01", "O -6.70 1.00 1.12", "O -0.38 6.09 1.11", "O -3.16 -1.62 1.12", "O 1.38 0.98 1.11", "O -5.00 3.54 1.15", "O -5.91 6.11 1.08", "O 0.61 3.56 1.14", "O -1.31 8.65 1.12", "Mo -5.44 7.73 -0.06", "Mo -6.40 2.70 -0.04", "Mo -4.48 1.31 -2.21", "Mo -3.56 6.45 -2.25", "Mo -4.58 -2.42 -0.08", "Mo 0.07 7.69 -0.03"]}}, "as_the_other_functionals_relaxed_it": {"rev-vdW-DF2": {"lattice_longer_by_percent": 0.1, "bond_from_its_Cl_to_Mo_ang": 2.47}, "vdW-DF2": {"lattice_longer_by_percent": 2.7, "bond_from_its_Cl_to_Mo_ang": 2.54}}, "orbital_levels_from_the_vacuum_eV": {"about": "An empty level within 1.2 eV of the vacuum is left out.", "r²SCAN+rVV10": {"free_adsorbate": {"highest_filled": -8.42, "lowest_empty": -4.98}}}, "runs_below": "They are those on the slab with its adsorbate, and any that ran out of memory. The references' had like inputs, and are left out with their warnings. The first steps were stopped after six on purpose, which the DFT code can call a failure.", "run_times": ["relaxations with a learned potential, and not DFT (76 atoms): 16 s on one shared H100.", "search for poses with the learned potential PET-MAD-S 1.6.0 and D3 (76 atoms): 711 s on 16 vCPUs (AMD EPYC).", "r²SCAN+rVV10 first steps from several poses in the DFT code, 5 runs (76 atoms): 649 to 4,904 s each on 8 vCPUs (AMD EPYC, Intel Xeon).", "r²SCAN+rVV10 relaxation, 10 runs (76 atoms): 225 to 6,235 s each on 8 vCPUs (AMD EPYC, Intel Xeon).", "r²SCAN+rVV10 single point, 2 runs (76 atoms): 222 to 771 s each on 16 vCPUs (AMD EPYC, Intel Xeon).", "run in the DFT code that needed more memory, 2 runs: 353 to 701 s each on 8 vCPUs (AMD EPYC, Intel Xeon).", "rev-vdW-DF2 relaxation (76 atoms): 524 s on 8 vCPUs (Intel Xeon).", "rev-vdW-DF2 single point (76 atoms): 111 s on 16 vCPUs (Intel Xeon).", "vdW-DF2 relaxation (76 atoms): 308 s on 16 vCPUs (AMD EPYC).", "vdW-DF2 single point (76 atoms): 89 s on 16 vCPUs (AMD EPYC)."]}